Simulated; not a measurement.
{"formula": "Ho2Zn(SO4)2(TeO3)2", "space_group": "P-1", "property": "electric field gradients and quadrupole couplings", "method": {"name": "r²SCAN", "program": "our DFT code", "known_error": "In our tests on 74 crystals, 83 quadrupole couplings of various elements lay typically 10% from the measured ones, and within 25% four times in five, though small ones can be far off."}, "notes": ["The gradients are for atoms at rest. Vzz is the tensor's principal value of largest size. A coupling is the size of eQVzz/h, for the isotope's tabulated quadrupole moment Q (Stone, IAEA, INDC(NDS)-0833, 2021). A site's number counts its element's sites in the structure's order.", "Spin–orbit coupling is left out, which can move the gradients at and beside Te. In our tests it moved some heavy elements' by next to nothing, and Bi's in Bi₂Se₃ by over half.", "Any hyperfine field from the 4f moments of Ho is left out.", "The remaining notes are on the crystal's structure and ground state.", "Ho is calculated as trivalent, with its 4f electrons held in the core, so their moment and levels are left out. Its PAW file is pslibrary's, regenerated with an added f projector that was set by agreement with VASP.", "The gap in r²SCAN is usually too narrow, but the 4f levels that are left out, above all Pr's and Tb's, can really lie inside a wide gap, and make the real one narrower still.", "The ground state's values with spin–orbit coupling are our DFT code's without it, plus the changes that VASP finds in r²SCAN, since our DFT code can't add it with our PAW files that hold 4f electrons in the core."], "structure": {"cell": {"a": 5.232, "b": 7.776, "c": 8.055, "alpha": 64.27, "beta": 73.24, "gamma": 85.44}, "sites": [["Ho", "2i", 0.0775, 0.2518, 0.5177], ["Zn", "1a", 0, 0, 0], ["Te", "2i", 0.4847, 0.7255, 0.1625], ["S", "2i", 0.2408, 0.7538, 0.7483], ["O", "2i", 0.1092, 0.5913, 0.751], ["O", "2i", 0.1336, 0.77, 0.9304], ["O", "2i", 0.1785, 0.9249, 0.5865], ["O", "2i", 0.2479, 0.5593, 0.3958], ["O", "2i", 0.2487, 0.923, 0.1686], ["O", "2i", 0.2783, 0.1943, 0.7459], ["O", "2i", 0.4686, 0.2672, 0.2871]], "relaxed_in": "r²SCAN", "starting_structure": "a calculated one from the Materials Project"}, "values": {"sites": {"Ho": {"Vzz_1e21_V_per_m2": null}, "Zn": {"Vzz_1e21_V_per_m2": -4.91, "asymmetry": 0.68, "Vzz_axis": "towards a neighbouring O", "isotope": "67Zn", "quadrupole_coupling_size_MHz": 14.5, "highest_NQR_line_MHz": 4.04}, "Te": {"Vzz_1e21_V_per_m2": -49.4, "asymmetry": 0.14}, "S": {"Vzz_1e21_V_per_m2": 1.68, "asymmetry": 0.69, "isotope": "33S", "quadrupole_coupling_size_MHz": 2.82, "highest_NQR_line_MHz": 1.52}, "O1": {"Vzz_1e21_V_per_m2": 12.7, "asymmetry": 0.16, "isotope": "17O", "quadrupole_coupling_size_MHz": 7.87, "highest_NQR_line_MHz": 2.35}, "O2": {"Vzz_1e21_V_per_m2": 13.6, "asymmetry": 0.16, "isotope": "17O", "quadrupole_coupling_size_MHz": 8.41, "highest_NQR_line_MHz": 2.51}, "O3": {"Vzz_1e21_V_per_m2": 13.1, "asymmetry": 0.19, "isotope": "17O", "quadrupole_coupling_size_MHz": 8.1, "highest_NQR_line_MHz": 2.41}, "O4": {"Vzz_1e21_V_per_m2": 10.1, "asymmetry": 0.08, "isotope": "17O", "quadrupole_coupling_size_MHz": 6.24, "highest_NQR_line_MHz": 1.87}, "O5": {"Vzz_1e21_V_per_m2": 10.1, "asymmetry": 0.27, "isotope": "17O", "quadrupole_coupling_size_MHz": 6.22, "highest_NQR_line_MHz": 1.84}, "O6": {"Vzz_1e21_V_per_m2": 9.89, "asymmetry": 0.59, "isotope": "17O", "quadrupole_coupling_size_MHz": 6.12, "highest_NQR_line_MHz": 1.73}, "O7": {"Vzz_1e21_V_per_m2": 13.7, "asymmetry": 0.1, "isotope": "17O", "quadrupole_coupling_size_MHz": 8.46, "highest_NQR_line_MHz": 2.53}}}, "ground_state": {"method": "r²SCAN", "program": "our DFT code", "energy_above_hull_meV_per_atom": 0, "magnetic_order_without_4f_moments": "none"}, "notes_on_the_results": {"notes": ["In 10²¹ V/m², Vzz comes out as −5.5 (asymmetry 0.75) at Ho. That isn't given as a value, since the 4f electrons are frozen as a round shell, which leaves out their own gradient."]}, "run_times": {"this_property": ["Our DFT code, r²SCAN single point with electric field gradients (21 atoms, 160 k-points): 19 s on 16 vCPUs (AMD EPYC)."]}}